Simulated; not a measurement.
{"formula": "LiAgHgI4", "space_group": "I-4", "property": "relaxed structure and formation energy", "method": {"name": "r²SCAN+rVV10", "program": "dft"}, "notes": ["A learned potential took the relaxation's first steps, and DFT finished it. No distortion of lower symmetry was looked for, except any that an order of spins or orbitals brings, so the crystal may be unstable against one.", "The values with spin–orbit coupling rest on a further run, with no atom moved. All the others leave it out.", "The hull is built from a list of measured and predicted phases of these elements, in the same method. Most of those were relaxed by a learned potential and then loosely by DFT, which in a few left the potential's cell as it was.", "In our tests the cohesive energies of 22 transition metals missed by 0.4 eV per atom on average, and a compound carries its elements' errors in proportion.", "The formation energy is relative to bcc Li, fcc Ag, solid Hg and solid I₂.", "Our list of phases has no other structure of this formula, so none was compared.", "r²SCAN+rVV10 puts Cu's and Ag's filled d levels too high, so such a compound's gap is typically 1 to 2 eV too narrow, and can close.", "With spin–orbit coupling a gap in r²SCAN+rVV10 is usually too narrow, so it needn't be nearer the real one than the gap without."], "values": {"formation_energy_eV_per_atom": -0.6, "energy_above_hull_meV_per_atom": 9, "cohesive_energy_eV_per_atom": 2.22, "band_gap_eV": 1.97, "gap_is_direct": true, "least_direct_gap_eV": 1.97, "density_g_per_cm3": 5.44, "volume_Å3_per_atom": 35.86, "magnetic_order": "none", "formation_energy_with_spin_orbit_eV_per_atom": -0.591, "band_gap_with_spin_orbit_eV": 1.72, "least_direct_gap_with_spin_orbit_eV": 1.72, "dimensions_of_bonding": 3, "is_polar": false, "nearest_neighbours_Å": {"Li–I": 2.75, "Ag–I": 2.82, "Hg–I": 2.83}, "neighbours": {"Li": "4 I at 2.75 Å [LiI₄ tetrahedron, angles 105 to 112°]", "Ag": "4 I at 2.82 Å [AgI₄ tetrahedron, angles 107 to 115°]", "Hg": "4 I at 2.83 Å [HgI₄ tetrahedron]", "I": "1 Li at 2.75 Å, 1 Ag at 2.82 Å and 1 Hg at 2.83 Å"}, "lowest_mixture_of_other_formulas": [{"formula": "HgI2", "space_group": "Cmc2_1", "share_of_atoms": 0.429, "formation_energy_eV_per_atom": -0.332, "structure_is_from": "the Materials Project"}, {"formula": "AgI", "space_group": "P6_3mc", "share_of_atoms": 0.286, "formation_energy_eV_per_atom": -0.269, "structure_is_from": "the Materials Project"}, {"formula": "LiI", "space_group": "Fm-3m", "share_of_atoms": 0.286, "formation_energy_eV_per_atom": -1.365, "structure_is_from": "the Materials Project"}], "energy_above_that_mixture_meV_per_atom": 9}, "structure": {"cell": {"a": 6.282, "c": 12.723}, "sites": [["Li", "2a", 0, 0, 0], ["Ag", "2c", 0, 0.5, 0.25], ["Hg", "2b", 0, 0, 0.5], ["I", "8g", 0.2256, 0.263, 0.8685]], "relaxed_in": "r²SCAN+rVV10", "before_relaxation": {"source": "a calculated one, made by putting other elements into a structure from the Materials Project or the Crystallography Open Database and relaxing it with the learned potential PET-OMat", "space_group": "I-4", "cell": {"a": 6.466, "c": 12.98}, "sites": [["Li", "2a", 0, 0, 0], ["Ag", "2c", 0, 0.5, 0.25], ["Hg", "2b", 0, 0, 0.5], ["I", "8g", 0.2344, 0.256, 0.8711]]}}, "notes_on_the_results": {"notes": ["Through its 4 I, Li shares corners with 4 Ag and 4 Hg. Through its 4 I, Ag shares corners with 4 Li and 4 Hg. Through its 4 I, Hg shares corners with 4 Li and 4 Ag.", "No moments survive from a start with parallel spins.", "The band gap is direct, at Γ."], "on_the_method": {"known_error": "On compounds with a large volume per atom in our tests, it missed measured formation enthalpies by 0.06 eV per atom and volumes by 1.7% on average. Its competing phases and elements may have used any of our builds. Put on one zero, their energies agreed within 0.13 meV per atom in nine of ten, but about one magnetic run in fifty ended in another state."}}, "run_times": {"relaxation_and_ground_state": ["The learned potential PET-MAD, first guess at the structure, which DFT may not use (7 atoms): 12 s on 4 vCPUs (AMD EPYC).", "r²SCAN+rVV10 single point, 2 runs (7 atoms, 32 k-points): 8 s and 9 s (spin-polarised) on 4 vCPUs (Intel Xeon 6975P-C).", "r²SCAN+rVV10 relaxation, 2 runs (7 atoms): 9 s (32 k-points, 7 steps) and 13 s (144 k-points, 2 steps) on 4 vCPUs.", "r²SCAN+rVV10 single point with band energies, 2 runs (7 atoms, 36 k-points): 8 s (bands at 13 k-points) and 10 s (bands at 49 k-points) on 4 vCPUs (Intel Xeon 6975P-C).", "r²SCAN+rVV10+SOC single point with band energies (7 atoms, 32 k-points, bands at 9 k-points): 28 s on 4 vCPUs (Intel Xeon Platinum 8488C).", "r²SCAN+rVV10+SOC single point with band energies (7 atoms, 32 k-points, with a search for the band edges over many further k-points): 11 s on 16 vCPUs (AMD EPYC).", "Together these used 9.4 vCPU-minutes."]}}